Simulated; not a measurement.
{"formula": "Sr3Ta2O8", "space_group": "C2/c", "property": "lattice thermal conductivity", "of": {"temperature_K": 600}, "method": {"name": "the phonons' Boltzmann equation with three-phonon, four-phonon and isotope scattering, and wave-like tunnelling between branches, on forces from r²SCAN", "program": "The DFT code, phono3py 4.13 and FourPhonon 1.3, with our own scripts for the force constants", "known_error": "In our test of r²SCAN near 300 K on 7 crystals with such strongly damped phonons, it was typically a factor of 1.4 from the measured value, and mostly too low."}, "notes": ["The crystal is taken as perfectly ordered, and any mixing of its elements on one kind of site, as in a solid solution, would usually lower the conductivity, and greatly if their masses differ widely.", "The conductivity is a mean over directions, for the perfect lattice as it is at 0 K, whether or not that survives to this temperature.", "The force constants were fitted to the forces in 70 randomly displaced supercells, with Born charges found by perturbation theory with r²SCAN.", "The strongest bonds set the cubic forces' share, which says little of a loosely held atom.", "The carriers' medians are weighted by the heat that each mode carries, and that of the free path needn't be the product of the other two. These medians follow whichever modes still carry the heat, so more scattering can raise them.", "Branches are counted from the lowest at each wavevector.", "The phonons' mesh has 250 wavevectors, and a listed mode's share of the heat is that of all its equivalent wavevectors together. The modes nearest Γ also stand for the longer waves that the mesh misses, so their shares, and those of the lowest frequencies, depend on the mesh.", "Tunnelling between branches is in the conductivity, and is left out of the shares of the heat and of the medians.", "An element's sites are numbered in the order in which the structure lists them.", "Wavevectors q are in the reciprocal axes of the conventional cell.", "The values leave out spin–orbit coupling.", "The remaining notes are on the crystal's structure and ground state.", "In a wide-gap oxide of Ti, V, Nb, Ta, Mo or W, the gap in r²SCAN is typically 0 to 15% below the measured edge of absorption, by our tests."], "caution": "Some of these results are doubtful; see the notes after them.", "values": {"conductivity_W_per_m_K": 2.2, "conductivity_by_axis_W_per_m_K": {"a": 2.2, "b": 2.0, "c": 2.5}, "isotopically_pure_conductivity_W_per_m_K": 2.2, "conductivity_in_100_nm_grains_W_per_m_K": 1.8, "conductivity_by_axis_within_one_100_nm_grain_W_per_m_K": {"a": 1.7, "b": 1.6, "c": 2.1}, "frequency_below_which_heat_is_carried_in_100_nm_grains_cm-1": {"50%": 51, "90%": 184}, "percent_of_heat_by_the_lowest_three_branches_in_100_nm_grains": 72, "lattice_thermal_diffusivity_mm2_per_s": 0.88, "isochoric_heat_capacity_MJ_per_m3_K": 2.53, "heat_carriers": {"median_free_path_nm": 24, "median_speed_km_per_s": 2.6, "median_lifetime_ps": 7.3, "percent_of_heat_capacity_that_carries_half_the_heat": 0.49}, "frequency_below_which_heat_is_carried_cm-1": {"50%": 42, "90%": 143}, "percent_of_heat_by_frequency_cm-1": {"0 to 50": 58, "50 to 100": 29, "100 to 150": 4, "150 to 200": 2, "200 to 250": 1, "250 to 300": 0, "300 to 350": 1, "350 to 400": 1, "over 400": 4}, "percent_of_heat_by_branch": {"1": 30, "2": 29, "3": 20, "4": 2, "5": 3, "6": 2, "7 to 78": 14}, "modes_that_carry_the_most_heat": [{"branch": 2, "at": "q = (1/5, 0, 0)", "equivalent_wavevectors": 2, "frequency_cm-1": 20, "speed_km_per_s": 2.8, "lifetime_ps": 54, "percent_of_heat": 3.6}, {"branch": 2, "at": "q = (0, 1/5, 0)", "equivalent_wavevectors": 2, "frequency_cm-1": 19, "speed_km_per_s": 2.6, "lifetime_ps": 51, "percent_of_heat": 3.4}, {"branch": 2, "at": "q = (0, 0, 1/5)", "equivalent_wavevectors": 2, "frequency_cm-1": 21, "speed_km_per_s": 2.8, "lifetime_ps": 42, "percent_of_heat": 2.9}, {"branch": 1, "at": "q = (1/5, 0, 0)", "equivalent_wavevectors": 2, "frequency_cm-1": 20, "speed_km_per_s": 2.7, "lifetime_ps": 42, "percent_of_heat": 2.7}, {"branch": 3, "at": "q = (0, 1/5, 0)", "equivalent_wavevectors": 2, "frequency_cm-1": 37, "speed_km_per_s": 4.8, "lifetime_ps": 12, "percent_of_heat": 2.6}, {"branch": 1, "at": "q = (0, 1/5, 1/5)", "equivalent_wavevectors": 4, "frequency_cm-1": 25, "speed_km_per_s": 2.6, "lifetime_ps": 22, "percent_of_heat": 2.4}, {"branch": 3, "at": "q = (1/5, 0, 0)", "equivalent_wavevectors": 2, "frequency_cm-1": 30, "speed_km_per_s": 4.1, "lifetime_ps": 16, "percent_of_heat": 2.4}, {"branch": 3, "at": "q = (1/5, 0, −1/5)", "equivalent_wavevectors": 2, "frequency_cm-1": 42, "speed_km_per_s": 5.0, "lifetime_ps": 10, "percent_of_heat": 2.4}], "heat_capacity_weighted_anharmonic_linewidth_percent_of_frequency": 5.4, "cubic_forces_at_classical_thermal_displacements_percent_of_harmonic": 21, "four_phonon_percent_of_heat_carrying_phonons_scattering": 8, "tunnelling_percent_of_conductivity": 25}, "structure": {"cell": {"a": 9.883, "b": 9.081, "c": 9.608, "beta": 112.71}, "sites": [["Sr", "4e", 0, 0.2392, 0.25], ["Sr", "8f", 0.1845, 0.0535, 0.0028], ["Ta", "8f", 0.0669, 0.3571, 0.6227], ["O", "8f", -0.0468, 0.4498, 0.0867], ["O", "8f", 0.0554, 0.1774, 0.521], ["O", "8f", 0.1199, 0.2914, 0.846], ["O", "8f", 0.231, 0.0882, 0.2969]], "relaxed_in": "r²SCAN", "starting_structure": "a calculated one from the Materials Project"}, "ground_state": {"method": "r²SCAN", "program": "dft", "energy_above_hull_meV_per_atom": 68, "magnetic_order": "none"}, "notes_on_the_results": {"notes": ["The conductivity would be 7% higher without four-phonon scattering, and unchanged in the relaxation-time approximation.", "Our own correction for the longest sound waves, which phono3py's mesh samples poorly, gives 14% of the conductivity.", "The grains' walls are taken to scatter every phonon. The conductivity in grains includes 0.56 W/(m K) of tunnelling, which was calculated again with the walls' scattering added to the modes' widths. The values by axis within one grain include tunnelling.", "Tunnelling isn't calculated again for the mean values without four-phonon scattering and with one isotope of each element, but is held at 0.56 W/(m K).", "By the fitted force constants, the lowest optical mode at Γ is 74 cm⁻¹, moving the atoms mostly along b, with 54% of its kinetic energy on Ta, 30% on Sr (27% on Sr2) and 16% on O; and the lowest mode of the waves that double the cell, at q = (1/2, 1/2, 0), is 42 cm⁻¹, with 47% of its kinetic energy on Ta, 36% on Sr (20% on Sr2 and 16% on Sr1) and 17% on O. A mode can be low because its atoms are heavy, so these shares needn't show which atom is held most loosely.", "At 600 K its phonons are strongly damped. Heat then also shifts their frequencies, which is left out, and can change the value by a third or more.", "A separate calculation of its harmonic spectrum, by frozen waves, found no imaginary mode at its own wavevectors.", "The remaining notes are on the crystal's structure and ground state.", "The crystal's relaxation moved far from the starting structure."]}, "run_times": {"this_property": ["Drawing of randomly displaced supercells: 3 s on 4 vCPUs (Intel Xeon).", "r²SCAN single point, 6 runs (130 atoms): from 3 s (4 k-points) to 3 s (6 k-points) on one H100 GPU, summing to 18 s.", "r²SCAN single point, 48 runs: from 8 s (78 atoms, 4 k-points) to 39 s (130 atoms, 4 k-points) on 16 vCPUs (AMD EPYC), summing to 13 min.", "r²SCAN single point, 20 runs: from 19 s (78 atoms, 4 k-points) to 3.3 min (130 atoms, 2 k-points) on 4 vCPUs, summing to 18 min.", "r²SCAN DFPT permittivity and Born charges with their ground state (26 atoms, 30 k-points, further k-points of its own for the field's response): 49 s on 4 vCPUs (Intel Xeon).", "phono3py and FourPhonon, phonon Boltzmann transport with three-phonon scattering and randomly sampled four-phonon processes, after a fit of force constants to given forces (26 atoms, 250 three-phonon q-points): 8.9 min on 16 vCPUs (AMD EPYC).", "Together these used 7.1 vCPU-hours and 18 s of an H100."]}}